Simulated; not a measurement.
{"formula": "La12Co6Sb", "space_group": "Im-3", "property": "magnetic ordering temperature, exchange couplings and magnons", "method": {"name": "r²SCAN linear response, with a classical Monte Carlo", "program": "The DFT code and UppASD 6.0.2"}, "notes": ["The spins are turned slightly, with all the electrons free to relax, and the energy is mapped on E = −Σ J e·e over pairs of unit vectors, so a positive J favours parallel spins.", "The model leaves out anisotropy, which can hold a collinear order against a small gain.", "The Curie–Weiss temperature is much rougher than an ordering temperature, and can have the wrong sign where couplings compete.", "A coupling's neighbours are the number of such pairs that an atom of its first site has, on average.", "The values leave out spin–orbit coupling.", "The remaining notes are on the crystal's structure and ground state.", "r²SCAN puts the magnetic metals Cr, Fe and Co too low in energy beside many of their compounds, so one that has been made can seem unstable, most of all where that element is among its competing phases.", "r²SCAN can give a metal moments that are too large, or that the real one lacks, and can choose the wrong order."], "caution": "Some of these results are doubtful; see the notes after them.", "structure": {"cell": {"a": 10.201}, "sites": [["La", "24g", 0, 0.1929, 0.3117], ["Co", "12e", 0.1114, 0, 0.5], ["Sb", "2a", 0, 0, 0]], "relaxed_in": "r²SCAN", "starting_structure": "a calculated one from the Alexandria database"}, "values": {"curie_temperature_K": null, "mean_field_temperature_K": null, "curie_weiss_temperature_K": 131, "model_keeps_the_order": false, "magnon_bandwidth_meV": null, "mean_spins_by_hirshfeld_partitioning_μB": {"Co": 0.77}, "chief_couplings": [{"pair": "Co–Co", "distance_Å": 2.27, "neighbours": 1, "spins": "parallel", "J_meV": 61.0}, {"pair": "Co–Co", "distance_Å": 4.12, "neighbours": 4, "spins": "67% opposed", "J_meV": -3.7}, {"pair": "Co–Co", "distance_Å": 6.34, "neighbours": 4, "spins": "67% opposed", "J_meV": 2.6}, {"pair": "Co–Co", "distance_Å": 6.56, "neighbours": 8, "spins": "67% opposed", "J_meV": -2.2}, {"pair": "Co–Co", "distance_Å": 8.14, "neighbours": 8, "spins": "67% opposed", "J_meV": -0.6}]}, "ground_state": {"method": "r²SCAN", "program": "dft", "energy_above_hull_meV_per_atom": 75, "magnetic_order": "ferrimagnetic"}, "notes_on_the_results": {"notes": ["In this calculation it is a metal. The moment on La (0.18 μB) counts as induced, and not as a spin. Induced moments are by Hirshfeld's partitioning. The spins of Co are given the atoms' own moments, by Hirshfeld's partitioning, since the DFT code's figure for the moment that turns with each is much smaller, or of the other sign. The magnons depend on that choice, and are rough.", "All of one atom's couplings add up to: Co +73.3 meV. In such a sum each counts as positive where it favours this order. The model fades them out between 12 and 24 Å, and each sum is of the faded ones, though the chief couplings are given whole. Pairs that the crystal's symmetry relates have different couplings in this order, which no Heisenberg model on a rigid lattice would give. The couplings are therefore averaged, and then add up to: Co +71.9 meV. In the model, parallel spins lie 19 meV per spin above this order, with the structure held.", "Cooled in UppASD, the model ends in a spiral or canted state, 2.4 meV per spin below this order. That gain is 6.2% of the cooled state's energy. In that state the Co–Co pairs at 4.12 Å that are parallel in this order have a mean cosine of −0.50, and the Co–Co pairs at 6.56 Å that are parallel in this order have a mean cosine of −0.50. That is for the averaged couplings. With those that were calculated, a small turn lowers this order's energy markedly, so a canted state or another order may lie lower.", "In a classical Monte Carlo (UppASD) the cooled state orders at 72 K, against 297 K in mean field. Since that state isn't the collinear order that was calculated, neither of its temperatures is given as a value. Couplings from small turns may not hold so far from the calculated order, so they suggest only that turning some spins would lower it. Moments this small change their size as they turn, which the model leaves out, so the temperatures may be wrong by a factor of two or more. In a ferrimagnet the Curie–Weiss temperature describes only the susceptibility far above the transition, and says little about the transition itself.", "The response is on a k-mesh of 216 points, with a smearing of 0.1 eV.", "A metal's distant couplings converge slowly. In our test on 142 metals of up to 16 atoms, by the force theorem, a k-mesh 1.5 times as fine, with the couplings faded out by 36 Å, changed the mean-field temperature by a median 1%. It changed those stiffnesses and magnon speeds that we would give as values by a median 3%, and one in ten by over 14%, and it reversed the order's stability against small turns in 9 of the metals.", "The remaining notes are on the crystal's structure and ground state.", "A non-collinear magnetic order, of which none was calculated, is likely to be lower."]}, "run_times": {"this_property": ["r²SCAN single point (19 atoms, 3×3×3 k-mesh, spin-polarised, light settings): 20 s on 4 vCPUs (AMD EPYC).", "r²SCAN single point with exchange couplings (19 atoms, 6×6×6 k-mesh, spin-polarised): 26 min on 16 vCPUs (Intel Xeon).", "UppASD, classical Heisenberg Monte Carlo temperature scan with the model's ground state (6 spins and 1,959 couplings per cell, supercells of some thousands of spins): 6.2 min on 2 vCPUs (AMD EPYC).", "Together these used 7.2 vCPU-hours."]}}